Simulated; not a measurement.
{"formula": "BaIr2Si2", "space_group": "P2_1/c", "property": "relaxed structure and formation energy", "method": {"name": "r²SCAN", "program": "our DFT code", "known_error": "On alloys and other crystals with few anions or none in our tests, it missed measured formation enthalpies by 0.05 eV per atom and volumes by 1.5% on average. Its competing phases and elements may have used one too. Put on one zero, their energies agreed within 0.13 meV per atom in nine of ten, but about one magnetic run in fifty ended in another state."}, "notes": ["A learned potential took the relaxation's first steps, and DFT finished it. No distortion of lower symmetry was looked for, except any that an order of spins or orbitals brings, so the crystal may be unstable against one.", "The values with spin–orbit coupling rest on a further run, with no atom moved. All the others leave it out. In our tests on six compounds, our DFT code and VASP differed by 0.01 eV per atom on average in the coupling's effect on the formation energy.", "The hull is built from a list of measured and predicted phases of these elements, in the same method. Most of those were relaxed by a learned potential and then loosely by DFT, which in a few left the potential's cell as it was.", "In our tests the cohesive energies of 22 transition metals missed by 0.4 eV per atom on average, and a compound carries its elements' errors in proportion.", "The states at the Fermi level are averaged over about 0.1 eV.", "A label such as Ir1 counts that element's sites, in the structure's order.", "The formation energy is relative to bcc Ba, fcc Ir and diamond Si.", "Our list of phases has no other structure of this formula, so none was compared."], "structure": {"cell": {"a": 7.922, "b": 6.726, "c": 7.725, "beta": 91.83}, "sites": [["Ba", "4e", 0.2345, 0.1175, 0.497], ["Ir", "4e", 0.1377, 0.6671, 0.6705], ["Ir", "4e", 0.3788, 0.6046, 0.3858], ["Si", "4e", 0.0736, 0.5801, 0.3718], ["Si", "4e", 0.4366, 0.6489, 0.6864]], "relaxed_in": "r²SCAN", "before_relaxation": {"source": "a calculated one from the Materials Project", "space_group": "P2_1/c", "cell": {"a": 7.93, "b": 6.734, "c": 7.756, "beta": 91.81}, "sites": [["Ba", "4e", 0.2351, 0.1186, 0.4981], ["Ir", "4e", 0.1372, 0.6665, 0.6702], ["Ir", "4e", 0.379, 0.6053, 0.3859], ["Si", "4e", 0.0738, 0.581, 0.3718], ["Si", "4e", 0.4361, 0.6481, 0.6863]]}}, "values": {"formation_energy_eV_per_atom": -0.958, "energy_above_hull_meV_per_atom": 0, "cohesive_energy_eV_per_atom": 6.08, "band_gap_eV": 0.0, "states_at_fermi_level_per_eV_per_atom": 0.31, "unenhanced_sommerfeld_coefficient_mJ_per_K2_per_mol_of_atoms": 0.73, "density_g_per_cm3": 9.33, "volume_Å3_per_atom": 20.57, "magnetic_order": "none", "formation_energy_with_spin_orbit_eV_per_atom": -0.939, "band_gap_with_spin_orbit_eV": 0.0, "states_at_fermi_level_with_spin_orbit_per_eV_per_atom": 0.3, "dimensions_of_bonding": 3, "is_polar": false, "nearest_neighbours_Å": {"Ir–Si": 2.32, "Ba–Ir": 3.24}, "neighbours": {"Ba": "9 Ir at 3.24 to 4.01 Å, 9 Si at 3.36 to 3.94 Å and 1 Ba at 4.04 Å [1 more Si at 4.16 Å]", "Ir1": "4 Si (3 at 2.37 and 1 at 2.42 Å), 2 Ir at 2.93 and 2.99 Å and 3 Ba (1 at 3.24, 1 at 3.41 and 1 at 3.50 Å)", "Ir2": "4 Si at 2.32 to 2.42 Å, 3 Ir (2 at 2.93 and 1 at 2.99 Å) and 4 Ba at 3.51 to 3.74 Å", "Si1": "4 Ir (2 at 2.37 and 2 at 2.42 Å), 1 Si at 2.57 Å and 4 Ba at 3.36 to 3.70 Å [1 more Ba at 3.94 Å]", "Si2": "4 Ir (1 at 2.32, 1 at 2.33 and 2 at 2.37 Å), 4 Ba at 3.39 to 3.81 Å and 5 Si (2 at 3.64, 1 at 3.67 and 2 at 3.73 Å) [1 more Ba at 4.16 Å]"}, "lowest_mixture_of_other_formulas": [{"formula": "BaIr4Si4", "space_group": "I4/m", "share_of_atoms": 0.6, "formation_energy_eV_per_atom": -0.827, "structure_is_from": "Alexandria"}, {"formula": "BaIrSi", "space_group": "Cmce", "share_of_atoms": 0.4, "formation_energy_eV_per_atom": -0.841, "structure_is_from": "Alexandria"}], "energy_above_that_mixture_meV_per_atom": -125}, "notes_on_the_results": {"notes": ["The relaxed crystal is itself among the listed phases, one from the Materials Project, and the Materials Project or the COD lists a sample in its space group.", "No lower state came from starting with parallel spins."]}, "run_times": {"relaxation_and_ground_state": ["Our DFT code, r²SCAN single point (20 atoms, 24 k-points, spin-polarised): 22 s on 4 vCPUs (AMD EPYC).", "Our DFT code, r²SCAN single point, 4 runs (20 atoms): from 7 s (90 k-points, light settings) to 18 s (224 k-points) on 16 vCPUs (AMD EPYC), summing to 50 s.", "Our DFT code, r²SCAN relaxation (20 atoms, 96 k-points, 5 steps): 23 s on 16 vCPUs (Intel Xeon).", "Our DFT code, r²SCAN single point with band energies (20 atoms, 120 k-points, bands at 184 k-points): 23 s on 16 vCPUs (AMD EPYC).", "Our DFT code, r²SCAN single point with density of states (20 atoms, 54 k-points, 432-point k-mesh for the density of states): 17 s on 16 vCPUs (AMD EPYC).", "Our DFT code, r²SCAN+SOC single point with density of states (20 atoms, 54 k-points, 432-point k-mesh for the density of states): 72 s on 16 vCPUs (AMD EPYC).", "Together these used 51 vCPU-minutes."]}}